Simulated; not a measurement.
{"formula": "Ba3TiSn2O9", "space_group": "P-3m1", "property": "band gap", "method": {"name": "HSE06, without phonons or spin–orbit coupling, but for the values that name the coupling", "program": "dft"}, "notes": ["The change that spin–orbit coupling makes to the gap is from HSE06 made self-consistent with it."], "values": {"band_gap_eV": 4.33, "gap_type": "indirect", "valence_top_at": "A", "conduction_bottom_at": "Γ", "least_direct_gap_eV": 4.58, "least_direct_gap_at": "Γ", "band_gap_with_spin_orbit_eV": 4.32, "least_direct_gap_with_spin_orbit_eV": 4.54}, "structure": {"cell": {"a": 5.777, "c": 7.077}, "sites": [["Ba", "1a", 0, 0, 0], ["Ba", "2d", "1/3", "2/3", 0.3347], ["Ti", "1b", 0, 0, 0.5], ["Sn", "2d", "1/3", "2/3", 0.829], ["O", "3e", 0.5, 0, 0], ["O", "6i", 0.1626, 0.8374, 0.6613]], "relaxed_in": "r²SCAN", "starting_structure": "a calculated one from the Alexandria database"}, "ground_state": {"method": "r²SCAN", "program": "dft", "energy_above_hull_meV_per_atom": 0, "band_gap_eV": 3.3, "band_gap_with_spin_orbit_eV": 3.3, "magnetic_order": "none"}, "notes_on_the_results": {"on_the_method": {"known_error": "In our tests on 35 oxides of early transition metals to which it gave over 4 eV, HSE06's gap was always wider than the measured one, mostly an edge of absorption, by 1.0 eV on average."}}, "run_times": {"this_property": ["HSE06 single point with band energies (15 atoms, 36 k-points, bands at 3 k-points): 20 s on 16 vCPUs (AMD EPYC).", "HSE06 single point (15 atoms, 18 k-points): 8 s on 16 vCPUs (AMD EPYC).", "HSE06+SOC single point (15 atoms, 18 k-points): 37 s on 16 vCPUs (AMD EPYC).", "Together these used 17 vCPU-minutes."]}}